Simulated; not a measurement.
{"material": "Al0.75Sc0.25N with Lu on 4.17% of the cation sites, stress-free", "series": ["Wurtzites with 2 Lu on cation sites, in a cell of 48 formula units, stress-free: the host changes", "Al0.75Sc0.25N with 2 X on cation sites, in a cell of 48 formula units, stress-free: the element X changes", "Al0.75Sc0.25N with n Lu on cation sites, in a cell of 48 formula units, stress-free: the number n changes"], "method": "Plane-wave PAW DFT in our DFT code, with static nuclei, in a neutral periodic cell of 48 formula units, Al34Sc12Lu2N48. Structures were searched with the learned potential PET-MAD, which also proposed the steps, and relaxed on r²SCAN+rVV10's forces at the k-point (¼, ¼, ¼). Values in r²SCAN, PBEsol and LDA are each relaxed again in that functional, on its own lattice, and HSE06's are single points on the r²SCAN+rVV10 structures. Energies, gaps and charges are taken on four k-points that include Γ, after a search for lower electronic states, which also tries spin in the main method, and in the others if the gap is narrow. A gap is between the last filled and the first empty level there, a defect's included. The smooth cutoff is centred at 570 eV, or 510 eV in HSE06. The cell's size and c/a are free, and it keeps its hexagonal shape. The cations are in one fixed quasi-random arrangement. Coordinations are Hoppe's effective ones, with their weighted bond lengths. The dopants' and vacancies' sites aren't searched again in the reversed state, so it can differ in energy. Uniform reversal is a climbing elastic band on which the columns of atoms along c are held in step. The atoms are otherwise free. A barrier is its top over the starting state. That top wasn't tested for a second unstable direction, so a lower way may lie beside it. The polarisation is half the charge that a reversal moves along c, by Berry phases. Those phases, and the images' and the reversed state's energies, are at (¼, ¼, ¼). The steepest slope is the field along c at which the band's own path would run downhill throughout. Nothing is relaxed in a field, so it only estimates the intrinsic coercive field. Real films switch by nuclei and moving walls, at lower fields. The free path holds no atoms, and its barrier depends on the cell's size. It was searched with PET-MAD, on which its way between the saddles rests. The other methods have only the saddle that is highest in the main one.", "known_errors": ["The checks against measurements give mean differences, for r²SCAN+rVV10 unless another method is named. Our marks were set beforehand. A value's is in brackets, and changes between compositions or stresses have to be within 50% of their size, with 80% going the right way.", "The polarisation, against the remanent one of AlScN, AlBN, AlYN, AlGdN, GaScN and ZnMgO films: 7% off on 15 values (mark 10%); the changes are 37% off; 6 of 6 go the right way. This met our marks.", "The steepest slope of a uniform reversal's energy against its polarisation, in stress-free cells, against alloy films' coercive fields: 4.0 times as large on 9 values (mark 50%). This missed our marks. In clamped AlScN it's 6 times. Films switch by nuclei and moving walls.", "That slope's relative changes, against those of coercive fields: the changes are 39% off; 12 of 14 go the right way. This met our marks.", "Barriers have no measured values. Other dopants weren't checked, nor the effects of vacancies.", "VASP's r²SCAN+rVV10 differs by 1% on 6 barriers (of 228 meV per formula unit on average).", "In undoped crystals, on 24 barriers (of 409 meV per formula unit on average), the differences from the RPA are 3% for r²SCAN+rVV10, 4% for r²SCAN, 8% for PBEsol, 4% for LDA and 2% for HSE06.", "The free path is searched twice, the second time harder, and the lower sound one is kept. ", "Our DFT code warns that the Berry phases' mesh is coarse, but 2×2×4 k-points changed 7 polarisations by 0.2% at most.", "Another quasi-random arrangement of the dopants changed 12 uniform barriers by 4% on average, and 19 meV per formula unit at most."], "starting_state": {"r²SCAN+rVV10": {"a_A": 3.245, "c_A": 5.017, "c_over_a": 1.546, "mean_u": 0.3922, "least_and_most_buckling_of_a_column_A": [0.3, 0.64], "volume_per_cation_site_A3": 22.88, "by_element": {"Al": {"coordination": 4.0, "bond_A": 1.904, "bader_charge_e": 2.49}, "Sc": {"coordination": 4.0, "bond_A": 2.078, "bader_charge_e": 1.89}, "Lu": {"coordination": 4.0, "bond_A": 2.149, "bader_charge_e": 1.93}, "N": {"coordination": 3.8, "bond_A": 1.938, "bader_charge_e": -2.32}}}, "gap_eV": {"r²SCAN+rVV10": 3.86, "HSE06": 4.76}}, "uniform_reversal": {"by the layered hexagonal structure": {"motion": "Each buckled layer flattens, and buckles the other way.", "barrier_meV_per_formula_unit": {"r²SCAN+rVV10": 120.9, "r²SCAN": 130.7, "PBEsol": 86.3, "LDA": 80.6, "HSE06": 119.5}, "polarisation_uC_per_cm2": {"r²SCAN+rVV10": 114.1, "r²SCAN": 114.4, "PBEsol": 112.6, "LDA": 113.5}, "steepest_slope_as_a_field_there_and_back_MV_per_cm": {"r²SCAN+rVV10": [17.1, 16.2], "r²SCAN": [18.2, 17.4], "PBEsol": [13.0, 12.4], "LDA": [12.7, 12.0]}, "reversed_state's_energy_meV_per_formula_unit": {"r²SCAN+rVV10": 6.6, "r²SCAN": 6.4, "PBEsol": 5.8, "LDA": 6.3}, "r²SCAN+rVV10": {"anions'_mean_travel_against_the_cations_A": 1.085, "effective_charge_of_an_anion_over_that_travel_e": -3.0, "images": {"charge_switched_uC_per_cm2": [0.0, 7.5, 18.2, 33.9, 56.4, 86.9, 116.3, 142.0, 172.0, 194.2, 209.9, 220.6, 228.1], "energy_meV_per_formula_unit": [0.0, 8.2, 32.4, 69.4, 105.2, 119.6, 118.2, 120.3, 106.4, 72.5, 37.5, 14.5, 6.6], "largest_force_left_eV_per_A": 0.04}}, "top": {"r²SCAN+rVV10": {"a_A": 3.4, "c_A": 4.358, "c_over_a": 1.282, "mean_u": 0.5245, "least_and_most_buckling_of_a_column_A": [-0.12, -0.06], "volume_per_cation_site_A3": 21.81, "by_element": {"Al": {"coordination": 4.3, "bond_A": 1.955, "bader_charge_e": 2.51}, "Sc": {"coordination": 4.7, "bond_A": 2.105, "bader_charge_e": 1.88}, "Lu": {"coordination": 4.9, "bond_A": 2.162, "bader_charge_e": 1.93}, "N": {"coordination": 4.3, "bond_A": 1.991, "bader_charge_e": -2.33}}}, "gap_eV": {"r²SCAN+rVV10": 2.17, "HSE06": 3.03}}}}, "lowest_free_path_found": {"search": "PET-MAD relaxed 10 paths, towards 1 reversed state. The one that was kept, by its r²SCAN+rVV10 top, began as the route by the layered hexagonal structure, taken by single columns. It has 21 high summits in PET-MAD, of which r²SCAN+rVV10 refined 1.", "barrier_meV_per_formula_unit": {"r²SCAN+rVV10": 71.6, "r²SCAN": 69.0, "PBEsol": 67.6, "LDA": 70.0, "HSE06": 67.7}, "r²SCAN+rVV10": {"barrier_eV_per_cell": 3.44, "barrier_over_the_lowest_uniform_one": 0.59, "columns_at_the_top": {"under a fifth of the way": 10, "on their way": 1, "over four fifths of the way": 13}}, "top": {"r²SCAN+rVV10": {"a_A": 3.262, "c_A": 5.029, "c_over_a": 1.542, "mean_u": 0.514, "least_and_most_buckling_of_a_column_A": [-0.64, 0.65], "volume_per_cation_site_A3": 23.18, "by_element": {"Al": {"coordination": 3.9, "bond_A": 1.9, "bader_charge_e": 2.49}, "Sc": {"coordination": 4.0, "bond_A": 2.079, "bader_charge_e": 1.89}, "Lu": {"coordination": 4.1, "bond_A": 2.153, "bader_charge_e": 1.95}, "N": {"coordination": 3.7, "bond_A": 1.935, "bader_charge_e": -2.32}}}, "gap_eV": {"r²SCAN+rVV10": 3.16, "HSE06": 4.02}}}, "changes": {"from": "AlN with Sc on 25% of the cation sites, stress-free", "the barrier to uniform reversal by the layered hexagonal structure, in meV per formula unit": {"r²SCAN+rVV10": 3.5, "r²SCAN": 3.9, "PBEsol": 0.9, "LDA": 0.8, "HSE06": 4.2, "methods_agree_on_the_sign": "too close to tell"}, "the barrier on the lowest free path found, in meV per formula unit": {"r²SCAN+rVV10": -3.6, "r²SCAN": -4.2, "PBEsol": -3.8, "LDA": -3.4, "HSE06": -4.6, "methods_agree_on_the_sign": "yes"}, "the polarisation that reverses by the layered hexagonal structure, in μC/cm²": {"r²SCAN+rVV10": -2.8, "r²SCAN": -2.9, "PBEsol": -3.0, "LDA": -3.1, "methods_agree_on_the_sign": "yes"}}, "r²SCAN+rVV10_structure_at_the_top_by_the_layered_hexagonal_structure": {"cell_A": [[10.199, 0.0, 0.0], [0.0, 11.777, 0.0], [0.0, 0.0, 8.717]], "fractional_positions": {"Al": "0.9975 0.0034 0.9658; 0.1565 0.2510 0.9688; 0.0000 0.1624 0.2196; 0.1663 0.4077 0.2112; 0.9965 0.0012 0.4669; 0.1584 0.2500 0.4637; 0.9977 0.1619 0.7134; 0.1593 0.4145 0.7209; 0.0008 0.4982 0.9665; 0.1624 0.9250 0.2209; 0.0000 0.4960 0.4658; 0.1647 0.7559 0.4679; 0.9986 0.6682 0.7114; 0.1603 0.9202 0.7109; 0.3295 0.1724 0.2157; 0.4993 0.4141 0.2151; 0.5055 0.2492 0.4617; 0.3311 0.4955 0.9654; 0.5053 0.7487 0.9587; 0.5019 0.9200 0.2199; 0.5039 0.7540 0.4734; 0.5047 0.9176 0.7131; 0.8373 0.2426 0.9655; 0.6704 0.1613 0.2262; 0.6710 0.9972 0.4643; 0.8343 0.2413 0.4671; 0.6705 0.1573 0.7082; 0.6663 0.5076 0.9737; 0.8334 0.7515 0.9554; 0.8372 0.9222 0.2212; 0.6677 0.5014 0.4589; 0.8327 0.7560 0.4778; 0.6707 0.6738 0.7118; 0.8373 0.9194 0.7121", "Sc": "0.1611 0.7551 0.9643; 0.3309 0.0002 0.9698; 0.5080 0.2505 0.9766; 0.3342 0.0017 0.4668; 0.3287 0.1740 0.7187; 0.5061 0.4173 0.7201; 0.3373 0.6673 0.2182; 0.3279 0.4912 0.4672; 0.3336 0.6681 0.7169; 0.6731 0.9948 0.9706; 0.8327 0.4061 0.2183; 0.6659 0.6752 0.2224", "Lu": "0.9973 0.6680 0.2241; 0.8341 0.4136 0.7192", "N": "0.9989 0.0024 0.2318; 0.1617 0.2465 0.2278; 0.0007 0.1633 0.4778; 0.1515 0.4079 0.4821; 0.0001 0.0013 0.7276; 0.1469 0.2544 0.7323; 0.9980 0.1652 0.9820; 0.1630 0.4152 0.9778; 0.0107 0.4872 0.2303; 0.1718 0.7664 0.2346; 0.9997 0.6648 0.4865; 0.1542 0.9170 0.4774; 0.0123 0.5088 0.7300; 0.1552 0.7594 0.7221; 0.9860 0.6607 0.9691; 0.1536 0.9260 0.9825; 0.3340 0.0059 0.2277; 0.5027 0.2472 0.2330; 0.3309 0.1825 0.4737; 0.5134 0.4115 0.4736; 0.3325 0.9921 0.7252; 0.5164 0.2415 0.7266; 0.3215 0.1776 0.9836; 0.5021 0.4270 0.9841; 0.3303 0.4838 0.2240; 0.4989 0.7640 0.2372; 0.3331 0.6745 0.4784; 0.5119 0.9152 0.4794; 0.3220 0.4901 0.7327; 0.5122 0.7576 0.7234; 0.3437 0.6616 0.9748; 0.5002 0.9055 0.9815; 0.6685 0.9985 0.2346; 0.8355 0.2327 0.2371; 0.6669 0.1618 0.4727; 0.8312 0.4143 0.4718; 0.6694 0.9968 0.7229; 0.8325 0.2287 0.7242; 0.6813 0.1668 0.9888; 0.8345 0.4112 0.9794; 0.6567 0.4981 0.2248; 0.8291 0.7684 0.2420; 0.6682 0.6665 0.4833; 0.8354 0.9210 0.4829; 0.6655 0.5184 0.7361; 0.8349 0.7551 0.7182; 0.6707 0.6730 0.9735; 0.8482 0.9098 0.9776"}}, "run_times": ["one route's r²SCAN+rVV10 relaxations and elastic bands in our DFT code, with starts and steps from PET-MAD (96 atoms): 2,258 s on 8 vCPUs (Intel Xeon).", "a search for paths with PET-MAD, and its r²SCAN+rVV10 saddles in our DFT code, 2 runs (96 atoms): 2,787 to 6,453 s each on 16 vCPUs (Intel Xeon).", "r²SCAN+rVV10 single points in our DFT code, with a search for lower electronic states and Bader charges (96 atoms): 1,833 s on 8 vCPUs (Intel Xeon).", "the phases, bands and saddle relaxed again in r²SCAN, in our DFT code, with steps from PET-MAD (96 atoms): 648 s on 8 vCPUs (Intel Xeon).", "r²SCAN single points in our DFT code, with a search for lower electronic states (96 atoms): 568 s on 8 vCPUs (Intel Xeon).", "the phases, bands and saddle relaxed again in PBEsol, in our DFT code, with steps from PET-MAD (96 atoms): 1,213 s on 8 vCPUs (Intel Xeon).", "PBEsol single points in our DFT code, with a search for lower electronic states (96 atoms): 126 s on 8 vCPUs (Intel Xeon).", "the phases, bands and saddle relaxed again in LDA, in our DFT code, with steps from PET-MAD (96 atoms): 492 s on 8 vCPUs (Intel Xeon).", "LDA single points in our DFT code, with a search for lower electronic states (96 atoms): 129 s on 8 vCPUs (Intel Xeon).", "HSE06 single points in our DFT code, with a search for lower electronic states (96 atoms): 1,593 s on 16 vCPUs (Intel Xeon).", "r²SCAN+rVV10 single points in our DFT code, with a search for lower electronic states and Berry phases (96 atoms): 886 s on 8 vCPUs (Intel Xeon).", "r²SCAN single points in our DFT code, with a search for lower electronic states and Berry phases (96 atoms): 483 s on 8 vCPUs (Intel Xeon).", "PBEsol single points in our DFT code, with a search for lower electronic states and Berry phases (96 atoms): 314 s on 8 vCPUs (Intel Xeon).", "LDA single points in our DFT code, with a search for lower electronic states and Berry phases (96 atoms): 105 s on 8 vCPUs (AMD EPYC)."]}